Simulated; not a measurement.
{"stack_from_the_bottom_up": "Rh(111) | about 12 C atoms per nm² | Rh(111)", "subject": "The electrical resistance and the adhesion of a join that holds foreign atoms, such as an etch, a precursor or the air leaves, as at the floor of a via in a chip's wiring.", "series": ["Conductors on both sides of about 12 C atoms per nm² (what changes is the conductor)", "C between two crystals of Rh(111) (what changes is its amount)", "About 12 foreign atoms per nm² between two crystals of Rh(111) (what changes is their element)"], "method": {"structure": "Plane-wave PAW r²SCAN in our DFT code, at 0 K, with a smooth cutoff centred on 450 eV and no spin–orbit coupling. The slab has 97 atoms and 56 Å², with vacuum beyond it and a dipole correction. Its crystals share one plane lattice, at which each bulk was relaxed along the normal. Each lead's outer planes keep that bulk's spacing, and the upper ones move as one block. The rest was relaxed with 16 k-points in the plane and 0.2 eV of Gaussian smearing, without spin.", "search": "The learned potentials PET-MAD-XS and PET-MAD proposed forms, in 2,160 relaxations and short anneals. Those varied each crystal's translation and twin, the foreign atoms' places, and the number of each lead's atoms at its face (by whole formula units), which come from or go to its bulk. The first, independent searches ended 0.00, 0.07, 0.14 and 0.15 J/m² over PET-MAD's lowest, and others went on from their forms, so a lower one may well exist. r²SCAN relaxed 13 forms, and the lowest that kept both leads' crystals whole is given. The faces, their orientation and the repeat were chosen, and the foreign atoms were kept at the join and from forming a gas's molecules, so their loss wasn't tried.", "resistance": "Landauer transmission at zero bias between two semi-infinite perfect crystals, from plane-wave PAW DFT in our DFT code, in r²SCAN, PBEsol and LAK (the meta-GGA of Lebeda, Aschebrock and Kümmel), all on one structure. The junction's potential comes from a slab of 187 atoms, with about 15 Å or more of each crystal, k-points that span 38 Å or more, a Gaussian smearing of 0.1 eV and no search for lower electronic states. Each crystal's potential comes from a bulk run of its own. The plane waves fade out smoothly around 450 eV in r²SCAN, 390 eV in PBEsol and 570 eV in LAK. The conductance per area, G, is averaged over the electrons' energies at 300 K, with the atoms at rest, and is summed over 100 inequivalent k-points in r²SCAN, on a fixed mesh of 14×14. With G₁ and G₂ the perfect crystals' ballistic conductances, the specific resistance is 1/G − (1/G₁ + 1/G₂)/2, a formula that takes the arriving electrons' directions to be randomised. 1 fΩ m² is 10⁻¹⁵ Ω m².", "adhesion": "The work of separation is the least that was found for a cut at the join, with the foreign atoms free to take any place on either face, so a fast crack may need more. The leads' atoms only relax after each such move, though that can rebuild a face. None comes from or goes to the bulk on parting, so the faces keep any vacancies of the join. The potentials relaxed 915 partings, and r²SCAN their best 6. Those came from two independent searches, whose works agreed within 0.01 J/m². They tried other places for the foreign atoms only in cuts that ran among them or within about a plane of the nearest, though then from any depth, and only relaxed the other cuts. Each half keeps the stack's plane lattice, and was shaken and relaxed by r²SCAN, with no other search for reconstructions. The energies are single points with 28 k-points and 0.15 eV of smearing, extrapolated to none, each with a search for lower electronic states, which tries other magnetic orders in r²SCAN only. PBEsol and RPBE use r²SCAN's structures, scaled evenly to their own mean volume of the two leads."}, "checks_and_errors": {"resistance": "This method missed its lab check. On sharp joins of 27 pairs of elemental metals, the main method differed from the resistances measured in cold, mostly sputtered multilayers by a factor of 1.8 on average, with 16 too high, and several off by over threefold. A magnet counted by a quarter of the sum of its two spins' resistances. Without the 4 pairs that mix most in those samples the mean factor was 1.6. Where two pairs' measurements differ by over 75%, it ordered them rightly 83% of the time. Through a layer of h-BN it was many orders of magnitude under the one measurement, whose transferred sheet may not have been in clean contact. We found no usable measurement for a conducting liner, a residue or a compound's join. As a second code, SIESTA with TBtrans repeated 88 of our smaller junctions in PBEsol, on the same structures and by the same formula. Of those, 53 had a liner or residue, and 81 were drawn at random. It gave no result on 2 more. It hadn't finished 2 more. Our DFT code's whole resistance differed from SIESTA's by a median 1.9%, and by at most 17%.", "adhesion": "Works of adhesion missed our lab check, on 12 similar pairs, nearly all with Cu. Clean cells at 0 K differed from the measurements, most of which were made hot, by 99% of their size on average (10 too high).", "our_tests_of_these_stacks": "In 12 stacks, longer leads with refined k-points moved the resistance by under 4%, but by 9% through graphene. In eight, denser k-points moved the work by under 1%. The structure is far less sure. Nearly tied forms have differed twofold in resistance. In ten such joins a repeat of 1.6 to 2 times the area, with nearly the same amount, changed the resistance by a median 11% and by up to 33%. It changed the work by a median 11% and by up to 43%, except that the weakest join's doubled. Those changes include any misses of the searches. In 12 drawn at random, a search of twice the effort from another seed ended over 0.01 J/m² lower twice and higher twice, by up to 0.09 J/m² (about 4% of a typical work). ", "limits": "A join with foreign atoms is in the lowest form that was found with the conductors' faces free to rearrange, and not as a process would leave it. Leads of one conductor are aligned or twinned, so their clean join has no ordinary grain boundary and little or no resistance, whereas two conductors' has its own. The repeat is too small for wide islands. Semilocal functionals can make an oxide or a halide conduct too well."}, "layers_in_r²SCAN": {"lower Rh": {"crystal": "fcc", "surface_cells": 9, "principal_strains_in_the_plane_percent": [0.0, 0.0], "strain_along_the_normal_percent": 0.0}, "C": {"atoms": {"C": 7}, "atoms_per_nm2": 12.4, "range_of_their_heights_A": 2.57}, "upper Rh": {"crystal": "fcc", "surface_cells": 9, "principal_strains_in_the_plane_percent": [0.0, 0.0], "strain_along_the_normal_percent": 0.0, "least_angle_between_its_closest_rows_and_those_of_the_crystal_below_deg": 0, "orientation": "the lower lead's, turned by 180° about the normal"}, "the_conductor's_atoms_at_the_join_beyond_two_perfect_faces": 0}, "resistance": {"by_method": {"r²SCAN": {"specific_resistance_fOhm_m2": 0.615, "conductance_per_fOhm_m2": 0.9296, "perfect_crystal's_ballistic_conductance_per_fOhm_m2": 2.17, "percent_of_channels_reflected": 57.2, "change_in_the_resistance_on_every_other_k_point_percent": -1.6}, "PBEsol": {"specific_resistance_fOhm_m2": 0.612, "conductance_per_fOhm_m2": 0.9311, "perfect_crystal's_ballistic_conductance_per_fOhm_m2": 2.17, "percent_of_channels_reflected": 57.0, "change_in_the_resistance_on_every_other_k_point_percent": -1.1}, "LAK": {"specific_resistance_fOhm_m2": 0.622, "conductance_per_fOhm_m2": 0.9322, "perfect_crystal's_ballistic_conductance_per_fOhm_m2": 2.22, "percent_of_channels_reflected": 57.9, "change_in_the_resistance_on_every_other_k_point_percent": -1.6}}, "range_across_methods_as_percent_of_their_mean": 1.5, "what_it_adds_to_a_via_of_10_by_10_nm_in_r²SCAN_ohm": 6.15}, "adhesion": {"the weakest cut": {"work_of_separation_J_m2": {"r²SCAN": 3.65, "PBEsol": 4.07, "RPBE": 2.87}, "C_atoms_on_each_half": {"lower": 2, "upper": 5}, "outer_layers_of_each_relaxed_half_ending_at_its_face": {"lower": "9 Rh / 9 Rh / 2 C", "upper": "9 Rh / 3 C / 9 Rh / 2 C"}, "work_functions_of_the_parted_faces_in_r²SCAN_eV": {"lower half": 5.56, "upper half": 5.75}}}, "other_low_forms": [{"r²SCAN_energy_over_the_given_form_J_m2": 0.042, "r²SCAN_specific_resistance_fOhm_m2": 0.59}, {"upper_lead's_orientation": "turned by 180° about the normal from the given form's", "r²SCAN_energy_over_the_given_form_J_m2": 0.047, "r²SCAN_specific_resistance_fOhm_m2": 0.882}], "with_copper_for_comparison": {"Cu(111) | about 12 C atoms per nm² | Cu(111)": {"specific_resistance_fOhm_m2": {"r²SCAN": 0.828, "PBEsol": 0.806, "LAK": 0.855}, "work_of_separation_J_m2": {"r²SCAN": 2.26, "PBEsol": 2.6, "RPBE": 1.45}, "notes": ["On parting, 10 Cu of the leads moved by over 1 Å (up to 2.8), and the work includes whatever that rebuilding gains."]}}, "bonds_and_charges_in_r²SCAN": {"C": {"its_atoms": {"C": {"atoms": 7, "mean_bader_charge_e": -0.59, "mean_hirshfeld_moment_muB": 0.0}}, "their_neighbours": {"C-C": {"shortest_A": 2.81}, "C-Rh": {"shortest_A": 1.97, "within_2.62_A": {"for_each_atom": 6.0, "mean_A": 2.02}}}, "the_leads'_atoms_within_its_range_of_heights": {"Rh": {"atoms": 9, "mean_bader_charge_e": 0.23, "mean_hirshfeld_moment_muB": -0.06}}, "the_leads'_atoms_that_it_touches_beyond_that_range": {"Rh": {"atoms": 18, "mean_bader_charge_e": 0.11, "mean_hirshfeld_moment_muB": -0.08}}}, "the leads' deeper relaxed planes": {"lower Rh": {"Rh": {"atoms": 18, "mean_bader_charge_e": 0.0, "mean_hirshfeld_moment_muB": -0.09}}, "upper Rh": {"Rh": {"atoms": 9, "mean_bader_charge_e": 0.01, "mean_hirshfeld_moment_muB": -0.11}}}, "net_bader_charge_e_per_nm2": {"C": -7.4}}, "notes": ["From the bottom up, the repeat's layers of atoms around the C are 9 Rh / 9 Rh / 4 C / 9 Rh / 3 C / 9 Rh / 9 Rh, with 2.2, 1.3, 1.3, 1.3, 1.2 and 2.2 Å between their mean heights. The plane there that the fewest bonds between the leads' atoms cross has 29% as many as in the lower crystal, counting a bond as fading from 2.77 to 3.09 Å.", "r²SCAN found moments of up to 0.4 μB in the stack, 0.5 μB in the lower half and 0.3 μB in the upper half, counting the slab's far faces. The other methods' single points lost them, so those moments may be an artefact of r²SCAN."], "structure": {"about": "The relaxed slab. Its first 18 atoms and its next 18 are perfect crystal, which the lower and the upper lead continue.", "cell_A": [[8.0623, 0.0, 0.0], [-4.0312, 6.9822, 0.0], [0.0, 0.0, 34.0]], "atoms_A": [["Rh", 2.687, 3.103, 8.694], ["Rh", 1.344, 5.431, 8.694], ["Rh", 4.031, 0.776, 8.694], ["Rh", 5.375, 3.103, 8.694], ["Rh", 4.031, 5.431, 8.694], ["Rh", 6.719, 0.776, 8.694], ["Rh", 0.0, 3.103, 8.694], ["Rh", -1.344, 5.431, 8.694], ["Rh", 1.344, 0.776, 8.694], ["Rh", 1.344, 3.879, 6.5], ["Rh", 0.0, 6.206, 6.5], ["Rh", 2.687, 1.552, 6.5], ["Rh", 4.031, 3.879, 6.5], ["Rh", 2.687, 6.206, 6.5], ["Rh", 5.375, 1.552, 6.5], ["Rh", -1.344, 3.879, 6.5], ["Rh", -2.687, 6.206, 6.5], ["Rh", 0.0, 1.552, 6.5], ["Rh", -1.344, 2.327, 24.74], ["Rh", -0.001, 0.0, 24.74], ["Rh", -2.688, 4.655, 24.74], ["Rh", 4.03, 2.327, 24.74], ["Rh", 5.374, 0.0, 24.74], ["Rh", 2.687, 4.655, 24.74], ["Rh", 1.343, 2.327, 24.74], ["Rh", 2.687, 0.0, 24.74], ["Rh", -0.001, 4.655, 24.74], ["Rh", 5.374, 3.103, 26.934], ["Rh", 6.718, 0.776, 26.934], ["Rh", 4.03, 5.43, 26.934], ["Rh", 2.687, 3.103, 26.934], ["Rh", 4.03, 0.776, 26.934], ["Rh", 1.343, 5.43, 26.934], ["Rh", -0.001, 3.103, 26.934], ["Rh", 1.343, 0.776, 26.934], ["Rh", -1.344, 5.43, 26.934], ["Rh", 6.738, 0.743, 15.306], ["Rh", 5.352, 3.096, 15.299], ["Rh", 3.996, 5.426, 15.306], ["Rh", 1.344, 0.815, 15.274], ["Rh", 0.017, 3.083, 15.298], ["Rh", -1.336, 5.452, 15.298], ["Rh", 3.996, 0.752, 15.275], ["Rh", 2.724, 3.08, 15.275], ["Rh", 1.36, 5.46, 15.306], ["Rh", 5.379, 1.549, 13.044], ["Rh", 4.036, 3.884, 13.059], ["Rh", 2.688, 6.205, 13.077], ["Rh", -0.008, 1.552, 13.058], ["Rh", -1.344, 3.878, 13.042], ["Rh", -2.692, 6.204, 13.044], ["Rh", 2.688, 1.551, 13.052], ["Rh", 1.344, 3.883, 13.045], ["Rh", 0.003, 6.198, 13.058], ["Rh", 4.031, 2.325, 10.863], ["Rh", 2.687, 4.656, 10.864], ["Rh", 5.376, -0.002, 10.864], ["Rh", -1.343, 2.325, 10.863], ["Rh", -2.688, 4.654, 10.862], ["Rh", -0.001, -0.002, 10.864], ["Rh", 1.345, 2.327, 10.863], ["Rh", 0.0, 4.654, 10.863], ["Rh", 2.686, 0.0, 10.863], ["Rh", 3.982, 2.302, 17.814], ["Rh", 1.393, 2.301, 17.815], ["Rh", 3.986, 6.973, 17.875], ["Rh", 6.676, 2.329, 17.885], ["Rh", 2.688, 0.06, 17.813], ["Rh", -2.666, 4.694, 17.886], ["Rh", 0.022, 4.62, 17.884], ["Rh", 1.38, 0.755, 20.355], ["Rh", -1.381, 5.412, 20.366], ["Rh", 0.001, 3.145, 20.364], ["Rh", 6.699, 0.759, 20.354], ["Rh", 4.025, 5.456, 20.353], ["Rh", 5.408, 3.081, 20.365], ["Rh", 4.029, 0.819, 20.353], ["Rh", 1.366, 5.422, 20.353], ["Rh", 2.651, 3.081, 20.355], ["Rh", -0.002, 1.551, 22.595], ["Rh", -2.691, 6.206, 22.584], ["Rh", -1.345, 3.877, 22.58], ["Rh", 5.376, 1.547, 22.584], ["Rh", 2.686, 6.205, 22.576], ["Rh", 4.031, 3.878, 22.595], ["Rh", 2.686, 1.55, 22.571], ["Rh", -0.001, 6.204, 22.595], ["Rh", 1.346, 3.88, 22.583], ["C", -2.761, 6.305, 16.556], ["C", 4.027, 3.837, 19.124], ["C", -1.343, 3.879, 16.571], ["C", -0.04, 6.231, 19.125], ["C", 1.468, 3.892, 16.556], ["C", 0.039, 1.571, 19.126], ["C", 5.326, 1.437, 16.555], ["Rh", 2.701, 4.703, 17.874], ["Rh", 1.376, 6.95, 17.875]]}, "run_times": ["r²SCAN relaxation of a bulk crystal, in our DFT code (1 atoms): 4 s on 8 vCPUs (AMD EPYC).", "r²SCAN relaxation of the bulk crystals on their common plane lattice, in our DFT code (1 atoms): 7 s on 8 vCPUs (AMD EPYC).", "search for the stack's forms with the learned potentials PET-MAD-XS and PET-MAD, 7 runs (97 atoms): 767 to 3,721 s each on 16 vCPUs (AMD EPYC, Intel Xeon).", "r²SCAN relaxation of the stack, in our DFT code, 13 runs (96 to 97 atoms): 15 to 19 s each on one H200.", "r²SCAN single point of a strained bulk crystal, in our DFT code (1 atoms): 16 s on 8 vCPUs (AMD EPYC).", "r²SCAN single point, in our DFT code, 5 runs (47 to 97 atoms): 39 to 106 s each on one H200.", "search for the weakest cut with the learned potentials PET-MAD-XS and PET-MAD, 2 runs (97 atoms): 167 to 291 s each on 16 vCPUs (AMD EPYC).", "r²SCAN relaxation of one of the parted halves, in our DFT code, 11 runs (39 to 59 atoms): 8 to 13 s each on one H200.", "r²SCAN relaxation of one of the parted halves, in our DFT code (38 atoms): 77 s on 16 vCPUs (AMD EPYC).", "PBEsol relaxation of a bulk crystal, in our DFT code (1 atoms): 9 s on 8 vCPUs (AMD EPYC).", "PBEsol single point, in our DFT code, 3 runs (47 to 97 atoms): 12 to 17 s each on one H200.", "RPBE relaxation of a bulk crystal, in our DFT code (1 atoms): 6 s on 8 vCPUs (AMD EPYC).", "RPBE single point, in our DFT code, 3 runs (47 to 97 atoms): 16 to 28 s each on one H200.", "r²SCAN transmission in our DFT code, 3 runs (187 atoms): 83 to 86 s each on one H200.", "PBEsol transmission in our DFT code (187 atoms): 73 s on one H200.", "LAK transmission in our DFT code (187 atoms): 99 s on one H200."]}